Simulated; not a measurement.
{"formula": "Cu2Ga2Al", "space_group": "Pmmn", "property": "orbital make-up of the electronic states", "method": {"name": "r²SCAN, with Löwdin's projections of the states", "program": "our DFT code", "known_error": "In our tests on 61 crystals, our DFT code and VASP agreed within 0.05 eV on a centre and 1 point on a share nine times in ten, but another choice of orbitals often changes a share by 10 to 60% of itself, and typically moves a centre by 0.1 eV, or by 0.3 for an early metal's d and 0.7 for a metal's p."}, "notes": ["Our DFT code projects the states on free atoms' orbitals, made orthogonal by Löwdin's method, and our own script averages over energy, so counts and shares are approximate.", "A shell's centre is the mean energy of the middle 80% of its filled states, over all its element's atoms, and its marks are the means around their 10% and 90% points. Its count includes its share of the bonds, so a formally empty shell has one too.", "Energies are from the Fermi level, and states are counted down to −12 eV, or −17 for Ga 4s, Ga 4p and Al 3p. A shell may have gaps between its marks, so its centre is a mean and needn't be a level. Weight in a distant band can pull a mark far out, and the centre too.", "Densities of states are of both spins, and are converged to about 5%, except beside narrow peaks and in dips. Those at the Fermi level are averaged over about 0.1 eV, so beside a steep edge they take in its tail.", "The rest of the states lies in shells that aren't named, such as most elements' outer s, or in no orbital, as between the atoms. Most metals' empty p shells aren't projected on, so their neighbours' counts and shares take in part of that weight."], "structure": {"origin_choice": 2, "cell": {"a": 4.133, "b": 4.168, "c": 8.501}, "sites": [["Cu", "2a", 0.25, 0.25, 0.0038], ["Cu", "2a", 0.25, 0.25, 0.3359], ["Ga", "2b", 0.25, 0.75, 0.4978], ["Ga", "2b", 0.25, 0.75, 0.8223], ["Al", "2b", 0.25, 0.75, 0.1778]], "relaxed_in": "r²SCAN", "starting_structure": "a calculated one from the Alexandria database"}, "values": {"filled_shells": {"Cu 3d": {"electrons_per_atom": 9.7, "centre_eV": -4.37, "lower_mark_eV": -5.4, "upper_mark_eV": -3.3}, "Ga 4s": {"electrons_per_atom": 1.1, "centre_eV": -7.08, "lower_mark_eV": -10.4, "upper_mark_eV": -1.9}, "Ga 4p": {"electrons_per_atom": 2.4, "centre_eV": -4.17, "lower_mark_eV": -8.7, "upper_mark_eV": -1.0}, "Al 3p": {"electrons_per_atom": 2.3, "centre_eV": -4.66, "lower_mark_eV": -9.4, "upper_mark_eV": -1.1}}, "states_at_the_fermi_level_per_eV_per_atom": 0.2, "mean_states_per_eV_per_atom_in_ranges_from_the_fermi_level": {"−1.5 to 0 eV": 0.24, "−0.3 to 0 eV": 0.19, "0 to 0.3 eV": 0.2, "0 to 1.5 eV": 0.29}, "shares_at_the_fermi_level_percent": {"Ga 4p": 36, "Ga 4s": 16, "Al 3p": 15, "Cu 3d": 14, "the rest": 19}, "states_at_the_fermi_level_per_eV_per_atom_of_its_element": {"Cu 3d": 0.071, "Ga 4s": 0.08, "Ga 4p": 0.18, "Al 3p": 0.15}}, "ground_state": {"method": "r²SCAN", "program": "our DFT code", "energy_above_hull_meV_per_atom": 35, "magnetic_order": "none"}, "notes_on_the_results": {"notes": ["Within 1.5 eV of the Fermi level the density of states, per eV and atom and averaged over about 0.1 eV, is highest (0.36) at +0.90 eV. Within 1.5 eV of the Fermi level it is lowest (0.19) at −0.25 eV.", "The remaining notes are on the crystal's structure and ground state.", "The crystal's relaxation began in space group P2_1/m with 10 atoms in the primitive cell, and ended within 0.03 Å of the higher symmetry of space group Pmmn."]}, "run_times": {"this_property": ["Our DFT code, r²SCAN single point with density of states (10 atoms, 324 k-points, 2,048-point k-mesh for the density of states): 39 s on 16 vCPUs (AMD EPYC)."]}}